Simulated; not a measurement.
{"formula": "Hf5Fe4Ag", "space_group": "P4/mmm", "property": "relaxed structure and formation energy", "method": {"name": "r²SCAN", "program": "our DFT code", "known_error": "On magnetic metals in our tests, it missed measured formation enthalpies by 0.08 eV per atom and volumes by 2% on average. Its competing phases and elements may have used any of our builds. Put on one zero, their energies agreed within 0.13 meV per atom in nine of ten, but about one magnetic run in fifty ended in another state."}, "notes": ["A learned potential took the relaxation's first steps, and DFT finished it. No distortion of lower symmetry was looked for, except any that an order of spins or orbitals brings, so the crystal may be unstable against one.", "The values with spin–orbit coupling rest on a further run, with no atom moved and the spins started along c. All the others leave it out. In our tests on six compounds, our DFT code and VASP differed by 0.01 eV per atom on average in the coupling's effect on the formation energy.", "The hull is built from a list of measured and predicted phases of these elements, in the same method. Most of those were relaxed by a learned potential and then loosely by DFT, which in a few left the potential's cell as it was.", "In our tests the cohesive energies of 22 transition metals missed by 0.4 eV per atom on average, and a compound carries its elements' errors in proportion.", "The states at the Fermi level are averaged over about 0.1 eV.", "A label such as Hf1 counts that element's sites, in the structure's order.", "The formation energy is relative to hcp Hf, ferromagnetic bcc Fe and fcc Ag.", "Our list of phases has no other structure of this formula, so none was compared.", "r²SCAN puts the magnetic metals Cr, Fe and Co too low in energy beside many of their compounds, so one that has been made can seem unstable, most of all where that element is among its competing phases. In our tests, the formation energies of CoSb, Co₂P, Zr₂Co, HfCo₂, FeGe, FeSi and Cr₃Si lay about 0.1 to 0.2 eV per atom above measured ones, but those of Pt's alloys with Cr or Fe (CrPt₃, FePt, FePt₃ and Fe₃Pt) lay about as far below.", "r²SCAN can give a metal moments that are too large, or that the real one lacks, and can choose the wrong order."], "caution": "Some of these results are doubtful; see the notes after them.", "structure": {"cell": {"a": 3.154, "c": 16.455}, "sites": [["Hf", "1a", 0, 0, 0], ["Hf", "2g", 0, 0, 0.1885], ["Hf", "2g", 0, 0, 0.3774], ["Fe", "2h", 0.5, 0.5, 0.0948], ["Fe", "2h", 0.5, 0.5, 0.2871], ["Ag", "1d", 0.5, 0.5, 0.5]], "relaxed_in": "r²SCAN", "before_relaxation": {"source": "a calculated one from the Alexandria database", "space_group": "P4/mmm", "cell": {"a": 3.133, "c": 16.683}, "sites": [["Hf", "1a", 0, 0, 0], ["Hf", "2g", 0, 0, 0.1883], ["Hf", "2g", 0, 0, 0.3757], ["Fe", "2h", 0.5, 0.5, 0.0942], ["Fe", "2h", 0.5, 0.5, 0.2845], ["Ag", "1d", 0.5, 0.5, 0.5]]}}, "values": {"formation_energy_eV_per_atom": -0.102, "energy_above_hull_meV_per_atom": 83, "cohesive_energy_eV_per_atom": 5.44, "band_gap_eV": 0.0, "states_at_fermi_level_per_eV_per_atom": 0.44, "unenhanced_sommerfeld_coefficient_mJ_per_K2_per_mol_of_atoms": 1.05, "density_g_per_cm3": 12.41, "volume_Å3_per_atom": 16.37, "magnetic_order": "antiferromagnetic", "kind_of_order_is_decided_in_this_method": false, "net_moment_μB_per_formula_unit": 0.0, "formation_energy_with_spin_orbit_eV_per_atom": -0.113, "band_gap_with_spin_orbit_eV": 0.0, "states_at_fermi_level_with_spin_orbit_per_eV_per_atom": 0.44, "dimensions_of_bonding": 3, "is_polar": false, "nearest_neighbours_Å": {"Hf–Fe": 2.68, "Hf–Ag": 3.01}, "neighbours": {"Hf1": "8 Fe at 2.72 Å and 6 Hf (2 at 3.10 and 4 at 3.15 Å)", "Hf2": "8 Fe (4 at 2.71 and 4 at 2.76 Å) and 6 Hf (1 at 3.10, 1 at 3.11 and 4 at 3.15 Å)", "Hf3": "4 Fe at 2.68 Å, 4 Ag at 3.01 Å and 5 Hf (1 at 3.11 and 4 at 3.15 Å)", "Fe1": "8 Hf (4 at 2.71 and 4 at 2.72 Å) and 6 Fe (1 at 3.12, 4 at 3.15 and 1 at 3.16 Å)", "Fe2": "8 Hf (4 at 2.68 and 4 at 2.76 Å) and 5 Fe (4 at 3.15 and 1 at 3.16 Å)", "Ag": "8 Hf at 3.01 Å and 4 Ag at 3.15 Å"}, "shortest_distances_of_other_pairs_Å": {"Fe–Ag": 3.5}, "lowest_mixture_of_other_formulas": [{"formula": "HfFe2", "space_group": "Fd-3m", "share_of_atoms": 0.6, "formation_energy_eV_per_atom": -0.256, "structure_is_from": "the Materials Project"}, {"formula": "Hf2Ag", "space_group": "I4/mmm", "share_of_atoms": 0.3, "formation_energy_eV_per_atom": -0.105, "structure_is_from": "the Materials Project"}, {"formula": "Hf", "share_of_atoms": 0.1}], "energy_above_that_mixture_meV_per_atom": 83}, "notes_on_the_results": {"notes": ["The magnetic order is undecided, since the lowest states are too close to rank with confidence."]}, "run_times": {"relaxation_and_ground_state": ["The learned potential PET-OMat, first guess at the structure, which DFT may not use (10 atoms): 9 s on 4 vCPUs (Intel Xeon).", "Our DFT code, r²SCAN single point, 22 runs (10 atoms): from 10 s (50 k-points, spin-polarised) to 2.5 min (512 k-points, spin-polarised) on 4 vCPUs (AMD EPYC), summing to 23 min.", "Our DFT code, r²SCAN single point, 22 runs (spin-polarised): from 19 s (20 atoms, 144 k-points, light settings) to 3.3 min (40 atoms, 128 k-points, light settings) on 16 vCPUs, summing to 24 min.", "Our DFT code, r²SCAN relaxation, 13 runs (spin-polarised): from 26 s (10 atoms, 288 k-points, 5 steps) to 2.4 min (20 atoms, 256 k-points, 4 steps) on 16 vCPUs, summing to 12 min.", "Our DFT code, r²SCAN single point, 3 runs (20 atoms, spin-polarised, light settings): from 47 s to 61 s (both of those: 200 k-points) on 16 vCPUs (AMD EPYC), summing to 2.6 min.", "Our DFT code, r²SCAN single point (10 atoms, 288 k-points, spin-polarised, light settings): 80 s on 4 vCPUs (AMD EPYC).", "Our DFT code, r²SCAN single point with band energies (10 atoms, 512 k-points, bands at 162 k-points, spin-polarised): 70 s on 16 vCPUs (AMD EPYC).", "Our DFT code, r²SCAN single point with density of states (10 atoms, 162 k-points, 1,296-point k-mesh for the density of states, spin-polarised): 26 s on 16 vCPUs (AMD EPYC).", "Our DFT code, r²SCAN+SOC single point with density of states (10 atoms, 162 k-points, 1,296-point k-mesh for the density of states): 86 s on 16 vCPUs (AMD EPYC).", "Together these used 13 vCPU-hours."]}}